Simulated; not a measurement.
{"formula": "BaSr4Au2O8", "space_group": "I4/mmm", "property": "point defect", "of": {"defect": "Au vacancy"}, "method": {"name": "HSE06 supercell at one k-point, with the atoms held where r²SCAN left them after a search in PBEsol, and corrected for its size", "program": "VASP 6.6.1, with our DFT code for the band gap and the permittivities, and pydefect 0.10.1 for the correction"}, "notes": ["Charges from +3 to −3 were calculated, in a supercell of 60 atoms whose images lie 10.7 Å apart. There, at one mean-value k-point, away from Γ, VASP relaxed 33 defect structures with PBEsol, and then, with r²SCAN, the best at each charge that the defect held. A relaxation stops, often at its first step in the second functional, once it is predicted to gain under 4 meV more in the first or 8 meV in the second, and that gain is counted. One that runs out of steps may have up to 50 meV left. The size correction (after Kumagai and Oba) uses a static permittivity of 12.4 to 13.4 by axis.", "Only the nearest neighbours are listed, so longer bonds may be left out.", "The remaining notes are on the crystal's structure and ground state.", "In our tests on compounds of Rh, Ir, Pd, Pt or Au with oxygen or a halogen, the gap in r²SCAN was typically 30 to 50% narrower than HSE06's, which may itself be too wide."], "caution": "Some of these results are doubtful; see the notes after them.", "values": {"host_band_gap_eV": 3.02, "stable_charges": [3, 2, 1, -1, -3], "further_charges_may_be_stable": true, "transition_levels": [{"charges": "+3/+2", "above_valence_band_eV": 0.27, "below_conduction_band_eV": 2.75}, {"charges": "+2/+1", "above_valence_band_eV": 1.15, "below_conduction_band_eV": 1.87}, {"charges": "+1/-1", "above_valence_band_eV": 1.25, "below_conduction_band_eV": 1.77}, {"charges": "-1/-3", "above_valence_band_eV": 1.97, "below_conduction_band_eV": 1.05}]}, "structure": {"cell": {"a": 8.434, "c": 6.584}, "sites": [["Ba", "2a", 0, 0, 0], ["Sr", "8h", 0.2784, 0.2784, 0], ["Au", "4d", 0, 0.5, 0.25], ["O", "16n", 0, 0.2603, 0.2432]], "relaxed_in": "r²SCAN", "starting_structure": "a calculated one, made by putting other elements into a structure from the Materials Project or the Crystallography Open Database and relaxing it with the learned potential PET-OMat"}, "ground_state": {"method": "r²SCAN", "program": "our DFT code", "energy_above_hull_meV_per_atom": 0, "magnetic_order": "none"}, "notes_on_the_results": {"notes": ["VASP then ran HSE06 on eight of the defect's structures and on the perfect cell, with the atoms held. Those are the states that were stable in r²SCAN or might become so, and the hybrid hasn't tested any other charge. The valence-band top is the perfect cell's highest level, moved by r²SCAN's step from its k-point to the true top, and the gap of 3.0 eV is HSE06's by our DFT code. These values leave out spin–orbit coupling, which narrows the ground state's gap by 0.04 eV.", "A hybrid can put a charge's structures and spins in another order than r²SCAN does, and tends to favour bonds between anions. So any other one that r²SCAN had relaxed was to be repeated too, if by r²SCAN's differences of energy it would come within 0.2 eV of being stable in HSE06, or within 0.8 eV where it has more such bonds than r²SCAN's choice. That added two runs, at a charge of +1 and −1. For the charge of +1, a state with one more such bond and no unpaired electron lies 0.36 eV below the first one that HSE06 ran, and takes its place. r²SCAN had put it about as low as its own choice. For the charge of −1, another structure lies 0.04 eV below the first one that HSE06 ran, and takes its place. r²SCAN had put it about as low as its own choice.", "As the Fermi level rises through the gap, the defect's charge goes from +3 to +2, then +1, then −1, then −3. (+3/+2) lies 0.27 eV above the valence-band top and 2.75 eV below the conduction-band bottom. (+2/+1) lies 1.15 eV above the valence-band top and 1.87 eV below the conduction-band bottom. (+1/−1) lies 1.25 eV above the valence-band top and 1.77 eV below the conduction-band bottom. It takes more than one electron at once, but there the charge 0 lies 0.07 eV higher, so near that a negative U isn't shown. (−1/−3) lies 1.97 eV above the valence-band top and 1.05 eV below the conduction-band bottom. It takes more than one electron at once, but there the charge −2 lies 0.07 eV higher, so near that a negative U isn't shown.", "Counting from the valence-band top, the study from r²SCAN's energies, in the same gap, has (+3/+2) at 0.21 eV; (+2/0) at 1.06 eV; (0/−1) at 1.51 eV; (−1/−2) at 1.59 eV; (−2/−3) at 2.07 eV.", "At a charge of −3, its 4 nearest O (at first 2.02 Å away) move about 0.25 Å outwards. At a charge of −1, one O atom nearby moves 4.5 Å, into the empty site, and then has 1 O at 1.53 Å. At a charge of +1, one O atom nearby moves 1.4 Å, and then has 1 O at 1.52 Å, while one other O atom moves 1.2 Å, and 4 atoms have between them formed 2 O–O bonds of 1.52 Å. At a charge of +2, with one unpaired electron and 76% of the atoms' spin on two O, one O atom nearby moves 1.6 Å, and then has 1 O at 1.45 Å, while one other O atom moves 1.6 Å, and 4 atoms have between them formed 2 O–O bonds of 1.45 Å. At a charge of +3, one O atom nearby moves 1.6 Å towards the site, and then has 2 O at 1.41 to 1.69 Å, while one other O atom moves 1.5 Å towards the site, and 4 atoms have between them formed 2 O–O bonds of 1.41 Å.", "At a charge of +3, HSE06 leaves a force of 1.3 eV/Å, net of any in the perfect cell, on an atom, so that state might gain up to some tenths of an eV by relaxing.", "At a charge of −3 at least one starting structure didn't settle, or rearranged the whole cell, and is left out. At a charge of −1 or above, the vacancy's holes can bond the anions around it in many ways. So further starting structures brought those anions together, or moved one towards the empty site. The most promising new structures, if any, were also relaxed in r²SCAN, and count where it finds them clearly lower. A still lower one isn't ruled out. That near the valence-band top, and at so high a charge, (+3/+2) may not lie in the gap at all, given the error of the correction for the cell's size.", "In the study in r²SCAN, the last hole at a charge of +3 is bound hardly more deeply, if at all, than one that traps itself in the perfect crystal, which gains perhaps 0.27 eV with its self-interaction avoided. So it may belong or pass to the host, and that charge may not be stable. HSE06 often makes so wide a gap too narrow, by a few tenths of an eV or, in the widest, by over 2 eV, so levels may lie further from one edge or both than is given, and one just inside the true gap may be missed."], "on_the_method": {"known_error": "This sort of defect wasn't checked systematically, but donors' levels deeper than 0.1 eV were 0.3 eV from measured ones on average, and anion vacancies' 0.5 eV."}}, "run_times": {"this_property": ["Our DFT code, r²SCAN single point (15 atoms, 45 k-points): 9 s on 4 vCPUs (Intel Xeon).", "Our DFT code, HSE06 single point with band energies (15 atoms, 45 k-points, bands at 1 k-point): 44 s on 16 vCPUs (AMD EPYC).", "Our DFT code, r²SCAN single point with band energies (15 atoms, 5×5×5 k-mesh, bands at 4 k-points): 12 s on 4 vCPUs (Intel Xeon).", "Our DFT code, r²SCAN DFPT Γ-point phonons, permittivity and Born charges with their ground state (15 atoms, 4×4×4 k-mesh, further k-points of its own for the field's response): 43 s on 16 vCPUs (AMD EPYC).", "pydefect, finite-size charge corrections, 52 runs: 1 to 5 s each on 4 vCPUs, summing to 2.1 min.", "Its runs, timed or not, include those on the perfect crystal, and the semilocal search for the defect's structures."]}}